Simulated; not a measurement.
{"material": "ZrO2 with Gd on 12.5% of the cation sites and compensating vacancies on 3.12% of the O sites, stress-free", "wanted": "its permittivity, stiffness and piezoelectric constants", "series": ["Fluorite oxides with 4 Gd on cation sites and 2 anion vacancies, in a cell of 32 formula units, stress-free: the host changes", "ZrO2 with 4 X on cation sites and 2 anion vacancies, in a cell of 32 formula units, stress-free: the element X changes", "ZrO2 with 2n Gd on cation sites and n anion vacancies, in a cell of 32 formula units, stress-free: the number n changes"], "method": "Plane-wave PAW DFT in our DFT code, at 0 K, in a neutral periodic cell of 32 formula units, Zr28Gd4O62, with a smooth cutoff centred at 570 eV (510 in HSE06). Structures were searched with the learned potential PET-MAD, and relaxed on the forces of r²SCAN+rVV10. The cations are in one fixed quasi-random arrangement. Vacancies and guest anions are on the lowest sites that a search of each stress-free phase found. The search for the tetragonal phase leans against forms in which Hf and Zr lose their eighth bond, so such a form can lie lower. The cell's edges are relaxed and its angles held, but for the monoclinic one. The 4f shell of Gd is held in the core. Values in r²SCAN, PBEsol, LDA and HSE06 are each relaxed again in that functional, on its own lattice. Gaps are between the last filled and the first empty level on four k-points that include Γ, after a search for lower electronic states. Optical permittivities and Born charges are by perturbation theory, on k-points that our DFT code refines. The ions' harmonic response, the stiffness and the Berry phases are by finite differences on the k-point (¼, ¼, ¼), and in HSE06 on those four points.", "definitions": "Permittivities are relative and at fixed strain, stiffnesses are at fixed field, and piezoelectric constants are the proper ones. All are those of one domain, with no part from moving walls, hopping defects or a change of phase. Axes 1, 2 and 3 are x, y and z, which lie along or near each cell's a, b and c. In the polar phase a is the long axis, and c points along the polarisation as counted from the fluorite structure. The tetragonal phase has a cell like the fluorite's, and its fourfold axis is that of its largest shift, which is usually a. d33f is along c, with the plane across it clamped. A mean is a third of the trace. The effective polar frequency is that at which one vibration with all the Born charges' strength would give the ions' part of the permittivity. The shifts are means along axis 3, for a field or a strain along it, and linearity is tested only there. Coordinations are Hoppe's effective ones.", "known_errors": ["Mean errors of r²SCAN+rVV10 against measurements at room temperature, with marks that were set beforehand: monoclinic and polar fluorites' static permittivity, 17% on 4 values (mark 25%); bulk yttria-stabilised zirconia's static permittivity, 21% on 4 values (mark 20%) and 44% on 1 change with doping, which misses; doped tetragonal and cubic films' static permittivity, 41% on 6 values (mark 25%), which misses; yttria-stabilised zirconia's optical permittivity, 9% on 1 value (mark 10%).", "For HfO2 and its alloys alone, the sizes were off by these amounts: static permittivity −31 to +145% (8 values).", "For ZrO2 and its alloys alone, the sizes were off by these amounts: static permittivity −11 to +27% (6 values); optical permittivity +9% (1 value).", "Laboratories differ by up to about half on these permittivities. Stiffnesses, piezoelectric constants, strained films and uncompensated vacancies weren't checked against measurements.", "Against denser k-meshes, in one or two doped cells, the semilocal permittivities, stiffnesses and e33 moved by 0.2% at most, and the shears' e by under 2%, but the one k-point splits tetragonal HfO2's two equal principal values by up to 6%.", "In 16 polar cells VASP, along our DFT code's patterns of shifts, differed on average by 2.9% in the ions' part of ε33, 3.7% in e33 and 0.6% in C33.", "In 3 doped hafnias, the standard deviation between two or three quasi-random arrangements was 0 to 2% in the monoclinic phase's mean static permittivity, 1 to 5% in the polar one's, 18 to 39% in the tetragonal one's and 7 to 43% in e33.", "In 5 doped zirconias, the standard deviation between two or three quasi-random arrangements was 0 to 1% in the monoclinic phase's mean static permittivity, 1 to 10% in the polar one's, 2 to 7% in the tetragonal one's and 3 to 32% in e33."], "doubts": ["Some of these results are doubtful; see the notes after them."], "phases": {"polar orthorhombic (Pca2₁)": {"mean_static_permittivity": {"r²SCAN+rVV10": 26.7, "r²SCAN": 26.9, "PBEsol": 27.7, "LDA": 31.2, "HSE06": 25.8}, "static_permittivity_11_22_33": {"r²SCAN+rVV10": [20.8, 26.1, 33.1], "r²SCAN": [21.4, 27.0, 32.4], "PBEsol": [22.0, 27.9, 33.3], "LDA": [20.8, 26.8, 46.1], "HSE06": [20.7, 26.0, 30.9]}, "mean_optical_permittivity": {"r²SCAN+rVV10": 4.88, "r²SCAN": 4.86, "PBEsol": 5.31, "LDA": 5.3, "HSE06": 4.52}, "e33_C_per_m2": {"r²SCAN+rVV10": -1.12, "r²SCAN": -0.91, "PBEsol": -1.04, "LDA": -0.87, "HSE06": -0.8}, "e31_C_per_m2": {"r²SCAN+rVV10": -0.15, "r²SCAN": -0.57, "PBEsol": -0.16, "LDA": 2.53, "HSE06": -0.72}, "e32_C_per_m2": {"r²SCAN+rVV10": -1.19, "r²SCAN": -1.14, "PBEsol": -1.07, "LDA": -0.9, "HSE06": -1.05}, "e15_C_per_m2": {"r²SCAN+rVV10": 0.04, "r²SCAN": -0.02, "PBEsol": 0.03, "LDA": 0.2, "HSE06": -0.05}, "e24_C_per_m2": {"r²SCAN+rVV10": 0.84, "r²SCAN": 0.81, "PBEsol": 0.86, "LDA": 1.01, "HSE06": 0.73}, "d33_pm_per_V": {"r²SCAN+rVV10": -2.4, "r²SCAN": -1.5, "PBEsol": -2.4, "LDA": -4.5, "HSE06": -1.1}, "d31_pm_per_V": {"r²SCAN+rVV10": 1.8, "r²SCAN": -0.2, "PBEsol": 1.6, "LDA": 13.3, "HSE06": -1.1}, "d32_pm_per_V": {"r²SCAN+rVV10": -3.1, "r²SCAN": -2.6, "PBEsol": -2.8, "LDA": -6.1, "HSE06": -2.1}, "d15_pm_per_V": {"r²SCAN+rVV10": 0.6, "r²SCAN": -0.3, "PBEsol": 0.5, "LDA": 3.1, "HSE06": -0.8}, "d24_pm_per_V": {"r²SCAN+rVV10": 12.1, "r²SCAN": 11.8, "PBEsol": 13.3, "LDA": 15.7, "HSE06": 10.2}, "d33f_pm_per_V": {"r²SCAN+rVV10": -2.98, "r²SCAN": -2.45, "PBEsol": -2.86, "LDA": -2.2, "HSE06": -2.09}, "C11_C22_C33_GPa": {"r²SCAN+rVV10": [333, 360, 373], "r²SCAN": [321, 356, 370], "PBEsol": [323, 348, 360], "LDA": [308, 374, 387], "HSE06": [318, 366, 380]}, "C23_C13_C12_GPa": {"r²SCAN+rVV10": [134, 121, 143], "r²SCAN": [131, 111, 133], "PBEsol": [132, 119, 138], "LDA": [145, 134, 153], "HSE06": [132, 106, 129]}, "C44_C55_C66_GPa": {"r²SCAN+rVV10": [69, 66, 97], "r²SCAN": [69, 63, 94], "PBEsol": [65, 63, 93], "LDA": [64, 65, 97], "HSE06": [71, 61, 95]}, "Hill_bulk_and_shear_moduli_GPa": {"r²SCAN+rVV10": [206, 88], "r²SCAN": [199, 87], "PBEsol": [201, 84], "LDA": [213, 85], "HSE06": [199, 89]}, "gap_eV": {"r²SCAN+rVV10": 3.92, "r²SCAN": 3.98, "PBEsol": 3.5, "LDA": 3.49, "HSE06": 5.11}, "lattice_constants_A": {"r²SCAN+rVV10": [5.293, 5.11, 5.166], "r²SCAN": [5.309, 5.122, 5.179], "PBEsol": [5.279, 5.099, 5.152], "LDA": [5.228, 5.064, 5.114], "HSE06": [5.294, 5.108, 5.164]}, "what_explains_them_in_r²SCAN+rVV10": {"volume_per_cation_site_A3": 34.94, "density_g_per_cm3": 6.202, "by_element": {"Gd": {"coordination": 6.9, "bond_A": 2.33, "bader_charge_e": 2.21, "mean_born_charge_e": 4.05, "shift_against_O_pm_per_MV_per_cm": 1.71, "shift_against_O_pm_per_percent_of_strain": -1.39}, "Zr": {"coordination": 6.5, "bond_A": 2.137, "bader_charge_e": 2.68, "mean_born_charge_e": 5.3, "shift_against_O_pm_per_MV_per_cm": 1.28, "shift_against_O_pm_per_percent_of_strain": -0.86}, "O": {"coordination": 3.3, "bond_A": 2.15, "bader_charge_e": -1.35, "mean_born_charge_e": -2.65}}, "largest_shear_stress_that_the_held_shape_leaves_GPa": 0.7, "anions'_mean_polar_shift_A": 0.24, "vacancies'_and_guest_anions'_sites": [{"what": "anion vacancy", "bonded_sites": ["Zr", "Zr", "Zr"], "nearest_dopant_A": 3.5, "nearest_vacancy_A": 7.0}, {"what": "anion vacancy", "bonded_sites": ["Zr", "Zr", "Zr"], "nearest_dopant_A": 4.4, "nearest_vacancy_A": 7.0}], "effective_polar_frequency_per_cm": 280, "ions'_part_of_the_permittivity_33": {"linear": 28.3, "between fields of ±1 MV/cm": 28.7}, "with_the_ions_clamped": {"e33_C_per_m2": 0.54, "C33_GPa": 411}, "ions'_part_of_e33_C_per_m2": {"linear": -1.65, "between strains of ±0.5%": -1.67}}, "second_code": {"method": "VASP 6.6.1, in r²SCAN+rVV10 at 600 eV on a shifted 2×2×2 k-mesh, from its own forces, stresses and Berry phases at our DFT code's structure, with the ions free only along our DFT code's patterns of shifts", "ions'_part_of_the_permittivity_33": {"our DFT code": 28.27, "VASP": 27.65}, "e33_C_per_m2": {"our DFT code": -1.12, "VASP": -1.06}, "C33_GPa": {"our DFT code": 373, "VASP": 373}}}, "tetragonal (P4₂/nmc)": {"mean_static_permittivity": {"r²SCAN+rVV10": 36.3, "r²SCAN": 36.5, "PBEsol": 37.4, "LDA": 34.3, "HSE06": 35.1}, "static_permittivity's_principal_values": {"r²SCAN+rVV10": [28.9, 35.1, 44.8], "r²SCAN": [30.2, 35.3, 44.0], "PBEsol": [31.3, 36.2, 44.8], "LDA": [27.3, 36.0, 39.7], "HSE06": [30.5, 33.5, 41.4]}, "mean_optical_permittivity": {"r²SCAN+rVV10": 4.97, "r²SCAN": 4.94, "PBEsol": 5.42, "LDA": 5.43, "HSE06": 4.61}, "gap_eV": {"r²SCAN+rVV10": 4.42, "r²SCAN": 4.41, "PBEsol": 3.9, "LDA": 3.9, "HSE06": 5.58}, "lattice_constants_A": {"r²SCAN+rVV10": [5.14, 5.139, 5.168], "r²SCAN": [5.153, 5.152, 5.185], "PBEsol": [5.125, 5.124, 5.15], "LDA": [5.082, 5.078, 5.099], "HSE06": [5.138, 5.137, 5.166]}, "share_of_Hf_and_Zr_with_eight_bonds_of_those_that_vacancies_allow": {"r²SCAN+rVV10": 0.9, "r²SCAN": 0.71, "PBEsol": 0.86, "LDA": 0.9, "HSE06": 0.71}, "no_value": {"r²SCAN+rVV10": "It's unstable against some strain, so nothing that rests on its stiffness is given."}, "what_explains_them_in_r²SCAN+rVV10": {"volume_per_cation_site_A3": 34.12, "density_g_per_cm3": 6.349, "by_element": {"Gd": {"coordination": 7.8, "bond_A": 2.361, "bader_charge_e": 2.22, "mean_born_charge_e": 4.06, "shift_against_O_pm_per_MV_per_cm": 0.68}, "Zr": {"coordination": 6.7, "bond_A": 2.153, "bader_charge_e": 2.69, "mean_born_charge_e": 5.39, "shift_against_O_pm_per_MV_per_cm": 1.0}, "O": {"coordination": 3.5, "bond_A": 2.173, "bader_charge_e": -1.36, "mean_born_charge_e": -2.7}}, "largest_shear_stress_that_the_held_shape_leaves_GPa": 0.6, "anions'_mean_tetragonal_shift_along_a_b_c_A": [0.08, 0.09, 0.16], "vacancies'_and_guest_anions'_sites": [{"what": "anion vacancy", "bonded_sites": ["Zr", "Zr", "Zr", "Zr"], "nearest_dopant_A": 4.2, "nearest_vacancy_A": 6.3}, {"what": "anion vacancy", "bonded_sites": ["Zr", "Zr", "Zr", "Zr"], "nearest_dopant_A": 4.2, "nearest_vacancy_A": 6.3}], "effective_polar_frequency_per_cm": 237, "ions'_part_of_the_permittivity_33": {"linear": 24.3, "between fields of ±1 MV/cm": 24.4}}}, "monoclinic (P2₁/c)": {"mean_static_permittivity": {"r²SCAN+rVV10": 19.6, "r²SCAN": 20.1, "PBEsol": 20.5, "LDA": 19.2, "HSE06": 19.4}, "static_permittivity's_principal_values": {"r²SCAN+rVV10": [16.7, 20.2, 21.8], "r²SCAN": [17.3, 20.7, 22.3], "PBEsol": [17.6, 21.0, 22.9], "LDA": [16.5, 19.7, 21.5], "HSE06": [16.9, 19.8, 21.5]}, "mean_optical_permittivity": {"r²SCAN+rVV10": 4.74, "r²SCAN": 4.71, "PBEsol": 5.14, "LDA": 5.14, "HSE06": 4.39}, "Hill_bulk_and_shear_moduli_GPa": {"r²SCAN+rVV10": [177, 84]}, "gap_eV": {"r²SCAN+rVV10": 4.0, "r²SCAN": 4.04, "PBEsol": 3.55, "LDA": 3.51, "HSE06": 5.17}, "lattice_constants_A": {"r²SCAN+rVV10": [5.334, 5.184, 5.25], "r²SCAN": [5.361, 5.203, 5.253], "PBEsol": [5.33, 5.18, 5.234], "LDA": [5.278, 5.139, 5.199], "HSE06": [5.353, 5.199, 5.232]}, "what_explains_them_in_r²SCAN+rVV10": {"angles_deg": [90.0, 90.0, 98.7], "volume_per_cation_site_A3": 35.87, "density_g_per_cm3": 6.041, "by_element": {"Gd": {"coordination": 6.7, "bond_A": 2.313, "bader_charge_e": 2.2, "mean_born_charge_e": 4.01, "shift_against_O_pm_per_MV_per_cm": 0.58}, "Zr": {"coordination": 6.5, "bond_A": 2.137, "bader_charge_e": 2.67, "mean_born_charge_e": 5.24, "shift_against_O_pm_per_MV_per_cm": 0.6}, "O": {"coordination": 3.4, "bond_A": 2.15, "bader_charge_e": -1.35, "mean_born_charge_e": -2.62}}, "largest_shear_stress_that_the_held_shape_leaves_GPa": 0.5, "vacancies'_and_guest_anions'_sites": [{"what": "anion vacancy", "bonded_sites": ["Gd", "Zr", "Zr"], "nearest_dopant_A": 2.1, "nearest_vacancy_A": 5.5}, {"what": "anion vacancy", "bonded_sites": ["Zr", "Zr", "Zr"], "nearest_dopant_A": 3.6, "nearest_vacancy_A": 5.5}], "effective_polar_frequency_per_cm": 334, "ions'_part_of_the_permittivity_33": {"linear": 15.4, "between fields of ±1 MV/cm": 15.4}}}}, "changes": {"from": "ZrO2, stress-free", "the polar phase's mean static permittivity": {"r²SCAN+rVV10": 1.7, "r²SCAN": 1.1, "PBEsol": 1.3, "LDA": 6.7, "HSE06": 1.0, "methods_agree_on_the_sign": "yes"}, "the polar phase's e33, in C/m²": {"r²SCAN+rVV10": 0.54, "r²SCAN": 0.57, "PBEsol": 0.52, "LDA": 0.91, "HSE06": 0.61, "methods_agree_on_the_sign": "yes"}, "the polar phase's d33 with its plane clamped, in pm/V": {"r²SCAN+rVV10": 1.45, "r²SCAN": 1.45, "PBEsol": 1.43, "LDA": 2.56, "HSE06": 1.47, "methods_agree_on_the_sign": "yes"}, "the tetragonal phase's mean static permittivity": {"r²SCAN+rVV10": -12.4, "r²SCAN": -20.3, "PBEsol": -14.1, "LDA": -5.9, "HSE06": -17.2, "methods_agree_on_the_sign": "yes"}, "the monoclinic phase's mean static permittivity": {"r²SCAN+rVV10": -0.2, "r²SCAN": 0.0, "PBEsol": -0.1, "LDA": -0.3, "HSE06": 0.2, "methods_agree_on_the_sign": "too close to tell"}}, "r²SCAN+rVV10_structure_of_the_polar_phase": {"cell_A": [[10.587, 0.0, 0.0], [0.0, 10.22, 0.0], [0.0, 0.0, 10.333]], "fractional_positions": {"Gd": "0.9927 0.9954 0.9921; 0.7611 0.4909 0.7407; 0.4959 0.4892 0.4958; 0.5102 0.2527 0.2459", "Zr": "0.9808 0.9952 0.5004; 0.9956 0.7652 0.7432; 0.0127 0.7602 0.2474; 0.9856 0.4957 0.0011; 0.9898 0.4948 0.4944; 0.0162 0.2604 0.7485; 0.0171 0.2618 0.2486; 0.7607 0.9970 0.7495; 0.7667 0.9919 0.2491; 0.7338 0.7628 0.0027; 0.7302 0.7603 0.4982; 0.7664 0.4938 0.2462; 0.7384 0.2633 0.9998; 0.7558 0.2574 0.4805; 0.4856 0.9953 0.0034; 0.4701 0.9661 0.4962; 0.5171 0.7598 0.7603; 0.5149 0.7532 0.2480; 0.4822 0.4964 0.0039; 0.5129 0.2589 0.7685; 0.2651 0.9886 0.7525; 0.2635 0.9932 0.2576; 0.2441 0.7663 0.0169; 0.2262 0.7525 0.5076; 0.2748 0.4727 0.7400; 0.2633 0.4934 0.2544; 0.2339 0.2631 0.0079; 0.2364 0.2527 0.4984", "O": "0.8569 0.8570 0.8683; 0.8737 0.8580 0.6196; 0.8626 0.8612 0.3740; 0.8816 0.8545 0.1272; 0.9476 0.5970 0.8259; 0.8249 0.5960 0.5540; 0.9342 0.5950 0.3164; 0.8208 0.5960 0.0682; 0.8754 0.3505 0.8750; 0.8971 0.3564 0.6137; 0.8752 0.3641 0.3673; 0.8855 0.3622 0.1238; 0.9299 0.0914 0.8017; 0.8091 0.0908 0.5723; 0.9255 0.1041 0.3342; 0.8177 0.1038 0.0853; 0.6131 0.8995 0.8779; 0.6204 0.9092 0.6259; 0.6081 0.8811 0.3768; 0.6337 0.8980 0.1274; 0.6702 0.6635 0.8378; 0.5829 0.6606 0.5971; 0.6791 0.6550 0.3264; 0.5676 0.6623 0.0751; 0.6070 0.3965 0.8740; 0.6309 0.3325 0.6161; 0.6378 0.3895 0.3669; 0.6378 0.4011 0.1154; 0.6811 0.1605 0.8203; 0.6727 0.1358 0.3457; 0.5722 0.1610 0.0537; 0.3647 0.8630 0.8833; 0.3735 0.8473 0.6311; 0.3594 0.8459 0.3812; 0.3861 0.8629 0.1323; 0.4040 0.6041 0.8329; 0.3138 0.5930 0.5822; 0.4291 0.5917 0.3118; 0.3183 0.6000 0.0788; 0.3689 0.3540 0.8777; 0.3826 0.3468 0.6345; 0.3565 0.3571 0.3769; 0.3765 0.3695 0.1196; 0.4293 0.0901 0.8256; 0.3343 0.0934 0.5850; 0.4205 0.0803 0.3431; 0.3251 0.1020 0.0887; 0.1262 0.8478 0.8664; 0.1265 0.8965 0.6247; 0.1097 0.8928 0.3764; 0.1421 0.8921 0.1303; 0.0713 0.6520 0.5918; 0.1759 0.6545 0.3348; 0.0744 0.6607 0.0711; 0.1254 0.4002 0.8714; 0.1393 0.3870 0.6205; 0.1162 0.3908 0.3738; 0.1332 0.4021 0.1251; 0.1744 0.1442 0.8383; 0.0731 0.1539 0.5752; 0.1774 0.1545 0.3295; 0.0767 0.1698 0.0834"}}, "notes_on_the_results": {"doubts": ["Of two searches for the stress-free polar phase, before any neutral vacancy was added, the less distorted cell was kept, which lay 16% of the way to another phase or variant. The other, at 45%, was 22 meV per formula unit lower in r²SCAN+rVV10.", "In r²SCAN and HSE06 the tetragonal cell has distorted with the cell's own period, and only 71% of the Hf and Zr that could have eight bonds keep them. That can halve its permittivity. The other methods are in a less distorted form.", "In r²SCAN+rVV10 the tetragonal cell would deform if it were wholly free, so its permittivity is only that of a held cell. The other methods weren't tested for that."]}, "run_times": ["one phase's search with PET-MAD, and its r²SCAN+rVV10 relaxations in our DFT code, 6 runs (94 atoms): 1,242 to 6,191 s each on 4 vCPUs (AMD EPYC).", "r²SCAN+rVV10 relaxations and responses to fields and strains, for 3 phases, in our DFT code (94 atoms): 2,127 s on 16 vCPUs (AMD EPYC).", "the phases relaxed again in r²SCAN, in our DFT code, with steps from PET-MAD (94 atoms): 149 s on 8 vCPUs (AMD EPYC).", "r²SCAN relaxations and responses to fields and strains, for 3 phases, in our DFT code (94 atoms): 1,051 s on 16 vCPUs (AMD EPYC).", "the phases relaxed again in PBEsol, in our DFT code, with steps from PET-MAD (94 atoms): 87 s on 8 vCPUs (AMD EPYC).", "PBEsol relaxations and responses to fields and strains, for 3 phases, in our DFT code (94 atoms): 1,006 s on 16 vCPUs (AMD EPYC).", "the phases relaxed again in LDA, in our DFT code, with steps from PET-MAD (94 atoms): 109 s on 8 vCPUs (AMD EPYC).", "LDA relaxations and responses to fields and strains, for 3 phases, in our DFT code (94 atoms): 760 s on 16 vCPUs (AMD EPYC).", "HSE06 relaxations and responses to fields and strains, for 3 phases, in our DFT code (94 atoms): 405 s on one H200."]}